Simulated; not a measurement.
{"formula": "Ba2FePtO6", "space_group": "R-3m", "property": "electric field gradients and quadrupole couplings", "method": {"name": "r²SCAN+U (U = 2.5 eV on Fe)", "program": "dft", "known_error": "In our tests on 74 crystals, none a known magnet or with a U, 83 quadrupole couplings lay typically 10% from the measured ones, but small ones can be far off, and in four salts with nearly degenerate d orbitals Fe's Mössbauer splittings were mostly 1.6 to 3 times too large."}, "notes": ["The gradients are for atoms at rest. Vzz is the tensor's principal value of largest size. A coupling is the size of eQVzz/h, for the isotope's tabulated quadrupole moment Q (Stone, IAEA, INDC(NDS)-0833, 2021). A site's number counts its element's sites in the structure's order.", "Spin–orbit coupling is left out, which can move the gradients at and beside Pt. In our tests it moved some heavy elements' by next to nothing, and Bi's in Bi₂Se₃ by over half.", "The remaining notes are on the crystal's structure and ground state.", "The magnetic orders were compared without spin–orbit coupling, which is strong on Pt, and can change which is lowest.", "r²SCAN+U can choose the wrong magnetic order, or give one to a crystal that really has none."], "caution": "Some of these results are doubtful; see the notes after them.", "structure": {"cell": {"a": 5.767, "c": 28.607}, "sites": [["Ba", "6c", 0, 0, 0.1279], ["Ba", "6c", 0, 0, 0.2856], ["Fe", "6c", 0, 0, 0.4059], ["Pt", "3a", 0, 0, 0], ["Pt", "3b", 0, 0, 0.5], ["O", "18h", 0.154, 0.846, 0.4567], ["O", "18h", 0.1635, 0.8365, 0.0402]], "relaxed_in": "r²SCAN+U (U = 2.5 eV on Fe)", "starting_structure": "a calculated one from the Alexandria database"}, "values": {"sites": {"Ba1": {"Vzz_1e21_V_per_m2": 3.1, "asymmetry": 0.0, "isotope": "137Ba", "quadrupole_coupling_size_MHz": 17.7, "highest_NQR_line_MHz": 8.84}, "Ba2": {"Vzz_1e21_V_per_m2": 4.46, "asymmetry": 0.0, "isotope": "137Ba", "quadrupole_coupling_size_MHz": 25.5, "highest_NQR_line_MHz": 12.7}, "Fe": {"Vzz_1e21_V_per_m2": 0.69, "asymmetry": 0.0}, "Pt1": {"Vzz_1e21_V_per_m2": null}, "Pt2": {"Vzz_1e21_V_per_m2": null}, "O1": {"Vzz_1e21_V_per_m2": 9.58, "asymmetry": 0.37, "Vzz_axis": "towards a neighbouring Pt", "isotope": "17O", "quadrupole_coupling_size_MHz": 5.93, "highest_NQR_line_MHz": 1.73}, "O2": {"Vzz_1e21_V_per_m2": 13.1, "asymmetry": 0.1, "Vzz_axis": "along its bonds to Fe and Pt", "isotope": "17O", "quadrupole_coupling_size_MHz": 8.13, "highest_NQR_line_MHz": 2.43}}}, "ground_state": {"method": "r²SCAN+U", "program": "dft", "energy_above_hull_meV_per_atom": 10, "magnetic_order": "ferrimagnetic", "kind_of_order_is_decided_in_this_method": false}, "notes_on_the_results": {"notes": ["In 10²¹ V/m², Vzz comes out as +7.07 (asymmetry 0.00) at Pt1 and −19.3 (asymmetry 0.00) at Pt2. That isn't given as a value, since it's what is left of large parts that cancel, on which our codes have disagreed.", "By Löwdin's projections, O1's p orbital along the axis of Vzz holds 1.50 electrons, and the two across it 1.73 each on average; O2's p orbital along the axis of Vzz holds 1.48 electrons, and the two across it 1.76 each on average. These counts move charge from anions to cations, so they compare only between sites with like neighbours, and to about 0.03 electron. In our tests such counts followed large changes of a gradient, but not always those of about 10%.", "At Ba1, Ba2 and Fe, a coarser mesh of k-points may change the gradient by up to a quarter, or by 0.04 × 10²¹ V/m² where it is small.", "The gradients are those of the magnetic state, whose order, uneven filling of the orbitals or slight distortion can give a site a gradient or an asymmetry that the structure's symmetry forbids. Where it makes a site's atoms differ, the largest is given. Vzz runs from +12.3 to +13.1 at O2, from +2.94 to +3.10 at Ba1, from +3.45 to +4.46 at Ba2 and from +0.50 to +0.69 at Fe. An NQR line leaves out the hyperfine field of that order, which would split it.", "The remaining notes are on the crystal's structure and ground state.", "The magnetic order is undecided, since the lowest states are too close to rank with confidence.", "In its magnetic order, a distortion shifts atoms by up to 0.03 Å, which is averaged out in the structure that is given.", "The electrons with a U may settle in several states, and this is the lowest that a search found in this cell.", "The crystal comes out as a metal with its U, which suits insulators: a U favours moments, and an order of charges or orbitals that would open a gap can be missed.", "Spin–orbit coupling takes the ground state's density of states at the Fermi level from 0.33 to 0.49 per eV per atom."]}, "run_times": {"this_property": ["r²SCAN+U single point with electric field gradients, 2 runs (20 atoms, spin-polarised): 61 s (392 k-points) and 1.8 min (864 k-points) on 16 vCPUs (AMD EPYC).", "r²SCAN+U single point (20 atoms, 392 k-points, spin-polarised): 68 s on 16 vCPUs (AMD EPYC).", "Together these used 63 vCPU-minutes."]}}